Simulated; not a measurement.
{"formula": "Mo9Se11", "space_group": "P6_3/m", "property": "dilute substitutional solute", "of": {"solute": "Au"}, "method": {"name": "r²SCAN supercell, relaxed in a fixed cell and corrected for its strain", "program": "dft", "known_error": "In pure non-magnetic metals, plain r²SCAN missed 22 measured heats of solution by 0.13 eV on average and up to 0.5, 32 changes of volume by 0.6 Å³ and up to 3.8, with transition metals' the worst, and 18 bindings with a vacancy by 0.07 eV and up to 0.2, and all three heats at saturation were 0.3 to 0.7 eV too high; no compound was checked."}, "notes": ["One atom of Au took the place of one of Se or Mo in a supercell of 80 atoms that repeats every 9.6 Å, and the atoms were relaxed in the fixed cell. Each of five unlike sites was calculated.", "An element's sites are numbered in the order in which the structure lists them."], "structure": {"cell": {"a": 9.559, "c": 12.192}, "sites": [["Mo", "6h", 0.1789, 0.5007, 0.25], ["Mo", "12i", 0.1646, 0.6467, 0.0615], ["Se", "4f", "1/3", "2/3", 0.6031], ["Se", "6h", 0.0099, 0.6414, 0.25], ["Se", "12i", 0.0389, 0.3368, 0.0783]], "relaxed_in": "r²SCAN", "starting_structure": "a measured one from the Crystallography Open Database"}, "values": {"replaces": "Se", "site": ["Se", "4f", "1/3", "2/3", 0.6031], "heat_of_solution_from_its_element_eV": 0.71, "chemical_potential_of_the_replaced_atom_for_that_heat_from_its_element_eV": -1.12, "heat_of_solution_at_saturation_eV": 0.71, "change_of_volume_Å3_per_solute_atom": -5.1}, "ground_state": {"method": "r²SCAN", "program": "dft", "energy_above_hull_meV_per_atom": 52, "magnetic_order": "none"}, "notes_on_the_results": {"notes": ["Its heat of solution on Se1 is 0.71 eV, counted from fcc Au (space group Fm-3m). By these energies the host lies above a mixture of other phases, and so can't grow in equilibrium. The conditions that those would set stand in for its growth, with a chemical potential, counted from the element at 0 K, of −1.12 eV for Se. The heat would be 0.88 eV on Se2, 0.90 eV on Se3, 1.71 eV on Mo2 and 2.01 eV on Mo1. None of the compounds of Au that were calculated would form first in that growth, so the heat at saturation is the same. The higher the heat at saturation, the less dissolves. The host lies 52 meV per atom above its competing phases of other formulas, and is taken as level with them for the chemical potentials, which is a convention: setting them by the host and some of those phases could move a heat by many times that much.", "With the Au on Se1, relaxing moves the nearest atoms: 3 Mo by 0.01 Å inwards. The Au ends 0.35 Å off the site, and as nearest neighbours has 3 Mo at 2.80 Å and 1 Se at 3.18 Å. By the cell's stress and the host's bulk modulus, each atom of Au would shrink the crystal by 5.1 Å³, or 21% of a mean atom's volume. This state has no moments, and no run started with one on the solute.", "On Se2 the Au would change the volume by −2.0 Å³, and has 4 Mo at 2.74 to 3.00 Å and 2 Se at 3.22 Å. On Se3 it would change the volume by −0.2 Å³, and has 4 Mo at 2.69 to 2.91 Å. On Mo2 it would change the volume by +2.1 Å³, and has 5 Se at 2.56 to 3.18 Å and 4 Mo at 2.82 to 2.93 Å. On Mo1 it would change the volume by +2.3 Å³, and has 4 Se at 2.58 to 2.68 Å and 6 Mo at 2.80 to 2.84 Å.", "No site between the atoms was calculated. Each cell was relaxed again after the Au had been pushed 0.3 Å off its place, so that no symmetry could hold it. That gained no more than 0.02 eV. A lower form may still have been missed. Zero-point motion and the entropy of vibrations are left out."]}, "run_times": {"this_property": ["Choice of a supercell: 2 s on 16 vCPUs (AMD EPYC).", "r²SCAN single point (40 atoms, 6×6×6 k-mesh): 4 s on one H100 GPU.", "r²SCAN single point, 12 runs: from 40 s (40 atoms, 6×6×6 k-mesh) to 8.2 min (80 atoms, 108 k-points) on 16 vCPUs (AMD EPYC), summing to 52 min.", "r²SCAN relaxation in a fixed cell, 15 runs (80 atoms, 18 k-points): from 1.8 min (5 steps) to 4.6 min (8 steps) on 16 vCPUs (AMD EPYC), summing to 49 min.", "Together these used 27 vCPU-hours and 4 s of an H100.", "Its runs, timed or not, include those on the perfect crystal, but not any shared ones behind its elements' energies and its competing phases."]}}